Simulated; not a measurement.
{"film": "amorphous TiO₂", "guest": "Ir", "charge": "+3", "method": "Plane-wave PAW DFT in our DFT code, at Γ, in fixed periodic cells with one added atom of the guest. Many starts were proposed by a learned potential, and r²SCAN found every structure here, with a cutoff of 330 eV, coarse grids and a held total spin. Energies are single points at those structures, with a free spin and the program's search for lower electronic states, in r²SCAN, r²SCAN+rVV10 and PBEsol at 570 eV, and in HSE06 and DD-PBE0 at 510 eV. (The cutoffs are smooth, and the program's warnings quote their upper ends, 10% higher.) Another method may prefer another site, spin or path than r²SCAN's. DD-PBE0 is PBE0 with 1/ε∞ of exact exchange, here 0.18. A full shell with a wide gap was tested for a magnetic state only in r²SCAN. There is no spin–orbit coupling, and no thermal or zero-point term. A cell's highest filled and lowest empty Kohn–Sham levels are given where they lie at the guest, shifted for its images, which can put them outside the gap.", "cells": "The film is modelled by 6 periodic cells, with no surface, which were chosen from 8 for a low energy and a wide gap. First the learned potential PET-MAD-S 1.6 quenched them from the melt at a median rate of about 50 K/ps, with springs to keep hot anions from pairing. r²SCAN, in an earlier build of our DFT code, then aged each by keeping whichever of over 100 local disturbances lowered it, and r²SCAN+rVV10 relaxed it to zero stress. This record uses 3 of them.", "check_against_measurements": "This film and charge haven't been checked. In the method's main check, which it missed, singly charged ions' barriers in SiO₂ and As₂Se₃ were about a quarter too low. Six looser comparisons were from 56% too low to 31% too high, and four disputed or doubtful measurements were missed by factors of 2 to 9.", "known_errors": "Cells' barriers scatter by a median 21% of their mean. A missed chain leaves a barrier too high, and a missed site too low. Searched twice as hard from another seed, 11 barriers under 2.8 eV moved by a mean of 7% (37% at worst). Higher ones are usually too high: 11 moved by a mean of 12% (39% at worst), mostly downwards. The RPA, at r²SCAN's structures, differed from 113 full shells' barriers by a mean of 4%, and VASP's r²SCAN from 14 barriers by 1%. In cells four times as large, 9 barriers at charge +1 moved by a mean of 1.4%, and 3 other saddles weren't found again. Real films have rarer and deeper traps, and other defects, than a few small cells do.", "film_alone": {"atoms_in_a_cell": {"O": 72, "Ti": 36}, "density_g_per_cm3": 3.83, "r²SCAN_permittivity_at_Γ_as_a_median_of_three_cells": {"static": 33.0, "optical": 5.44}, "gap_at_Γ_eV": {"r²SCAN": 3.01, "r²SCAN+rVV10": 3.01, "PBEsol": 2.63, "HSE06": 4.2, "DD-PBE0": 4.3}}, "definitions": "A cell's barrier is the highest top on the lowest chain of hops found that takes the guest from its lowest site to a site at least 10 Å away, and counts from the lowest site. The search, in r²SCAN, pulled the guest from the low sites in many directions, ran elastic bands between some of them, converged the saddles that mattered, and relaxed to both sides of each. The other methods were run only at the first site and r²SCAN's one or two highest tops, so they can miss their own highest. It's that atom's own barrier, with no field and no other defect. The charge is the whole cell's, and the barrier has no correction for its images. The film's strain energy is that of its atoms as they stand, with the guest taken away, over the untouched film. Its lasting change compares the last site with the first, each emptied and relaxed. Two of the film's atoms count as bonded up to 0.33 Å over their covalent radii's sum, unless both are Si, Ge, B or P and they share two or more N, O or C neighbours. A bond is listed as broken or made only if their distance also changes by over 0.5 Å, and a metal's contacts with metals, Si or Ge aren't listed.", "this_charge's_mean_energy_over_the_stablest_at_mid-gap_eV": {"r²SCAN": 0.0, "HSE06": 0.0}, "mean_barrier_eV": {"r²SCAN": 3.27, "r²SCAN+rVV10": 3.29, "PBEsol": 3.03, "HSE06": 3.3, "DD-PBE0": 3.23}, "methods_spread_percent_of_r²SCAN's": 8, "methods_agree_on_the_cells'_order": true, "rates": {"about": "log₁₀ of the rate a second of such a move, from each method's mean barrier, with an assumed prefactor of 10¹³ a second, no field, and the film and the charge unchanged. An error of 0.2 eV is 1.5 powers of ten at 400 °C.", "100 °C": {"r²SCAN": -31.2, "r²SCAN+rVV10": -31.4, "PBEsol": -27.9, "HSE06": -31.6, "DD-PBE0": -30.6, "r²SCAN's_slowest_and_fastest_cells": [-37.7, -24.7]}, "400 °C": {"r²SCAN": -11.5, "r²SCAN+rVV10": -11.6, "PBEsol": -9.7, "HSE06": -11.7, "DD-PBE0": -11.2, "r²SCAN's_slowest_and_fastest_cells": [-15.1, -7.9]}}, "by_cell": {"cell 1": {"search": "5 paths that a learned potential proposed, 204 pulls and 12 bands met 190 sites and 25 converged saddles, in 8,990 force calls, of which the last 4,907 gained little or nothing.", "barrier_eV": {"r²SCAN": 3.75, "r²SCAN+rVV10": 3.83, "PBEsol": 3.35, "HSE06": 3.48, "DD-PBE0": 3.51}, "r²SCAN": {"lowest_site": {"film's_bonds_changed": {"broken": {"Ti–O": 3}, "made": {"Ti–O": 3}}, "neighbours_Å": "O 1.98, O 2.02, O 2.03, O 2.04, O 2.06, O 2.17", "guest's_Bader_charge_e": 1.52, "cell's_moment_μB": 0, "highest_filled_level": {"over_the_film's_valence_edge_eV": 0.93, "share_on_the_guest": 0.51}, "film's_strain_energy_eV": 3.95, "atoms_within_3.6_Å_of_the_guest_xyz": "O 1.58 0.86 -0.83; O 0.17 1.51 1.34; O 1.52 -1.17 0.66; O -1.63 -0.61 1.06; O -0.41 -1.73 -1.03; O -1.03 1.43 -1.27; Ti -1.14 2.60 0.42; Ti 0.84 -1.56 -2.35; Ti -1.82 -2.37 0.34; Ti 0.85 2.10 -2.01; O 0.40 0.14 -3.01; Ti 1.13 -2.13 2.12; Ti 3.26 0.01 -0.22; O -2.80 1.65 0.72; O 1.11 -0.57 3.14; Ti 1.52 1.45 2.66; O -0.53 -2.87 1.74; O 0.38 3.34 -0.66; O 2.54 -1.40 -1.82; O 3.01 0.65 1.72"}, "highest_top": {"distance_from_the_lowest_site_Å": 6.9, "film's_bonds_changed_since_then": {"broken": {"Ti–O": 5}, "made": {"Ti–O": 5}}, "neighbours_Å": "O 1.81, O 1.83, O 2.01, O 2.38, O 2.55, Ti 2.57", "guest's_Bader_charge_e": 1.27, "cell's_moment_μB": 0.0, "highest_filled_level": {"over_the_film's_valence_edge_eV": 0.39, "share_on_the_guest": 0.44}, "lowest_empty_level": {"over_the_film's_valence_edge_eV": 1.5, "share_on_the_guest": 0.47}, "film's_strain_energy_eV": 5.63, "atoms_within_3.6_Å_of_the_guest_xyz": "O 1.73 0.49 0.20; O -1.43 -1.14 -0.05; O 0.38 -1.08 -1.65; O -0.02 -0.48 2.33; O -1.58 1.39 1.44; Ti -0.50 0.51 -2.47; Ti -1.95 -0.51 1.75; Ti 1.65 0.14 2.13; O -1.42 1.84 -1.57; Ti -1.12 -2.44 -1.52; O 1.55 1.06 -2.49; O 1.30 2.06 2.13; O 2.51 -1.53 1.48; O -1.84 -0.75 -2.72; O 2.95 -1.07 -1.49; Ti 3.11 0.92 -1.28"}, "hops": [{"top_eV": 3.57, "neighbours_at_the_top_Å": "O 1.77, O 1.90, O 2.09, O 2.46, O 2.56", "next_site_eV": 0.24, "neighbours_there_Å": "O 2.01, O 2.02, O 2.05, O 2.10, O 2.15, O 2.20", "guest_moves_Å": 3.7, "film's_largest_move_Å": 0.7, "lesser_sites_passed": 3}, {"top_eV": 1.59, "neighbours_at_the_top_Å": "O 1.79, O 1.96, O 2.05, O 2.17", "next_site_eV": 0.67, "neighbours_there_Å": "O 1.91, O 2.02, O 2.03, O 2.07, O 2.07", "guest_moves_Å": 1.4, "film's_largest_move_Å": 1.3}, {"top_eV": 2.01, "neighbours_at_the_top_Å": "O 1.90, O 1.95, O 1.98, O 2.06, O 2.45", "next_site_eV": 0.73, "neighbours_there_Å": "O 1.98, O 2.01, O 2.02, O 2.05, O 2.07, O 2.07", "guest_moves_Å": 1.3, "film's_largest_move_Å": 1.5, "lesser_sites_passed": 1}, {"top_eV": 3.69, "neighbours_at_the_top_Å": "O 1.85, O 1.98, O 2.00, O 2.04, O 2.56", "next_site_eV": 2.81, "neighbours_there_Å": "O 1.95, O 1.95, O 1.99, O 2.06, O 2.07, Ti 2.52", "guest_moves_Å": 1.9, "film's_largest_move_Å": 1.4, "lesser_sites_passed": 4}, {"top_eV": 3.75, "neighbours_at_the_top_Å": "O 1.81, O 1.83, O 2.01, O 2.38, O 2.55, Ti 2.57", "next_site_eV": 0.29, "neighbours_there_Å": "O 1.95, O 1.96, O 2.02, O 2.07, O 2.11, O 2.20", "guest_moves_Å": 2.5, "film's_largest_move_Å": 0.8, "lesser_sites_passed": 2}, {"top_eV": 2.32, "neighbours_at_the_top_Å": "O 1.92, O 1.99, O 2.04, O 2.15, O 2.33, O 2.41", "next_site_eV": 1.61, "neighbours_there_Å": "O 1.96, O 1.98, O 2.02, O 2.08, O 2.19", "guest_moves_Å": 1.9, "film's_largest_move_Å": 1.2, "lesser_sites_passed": 4}], "film's_bonds_changed_at_the_end": {"broken": {"Ti–O": 3}, "made": {"Ti–O": 3}}, "lasting_change_in_the_film_eV": -0.27}}, "cell 2": {"search": "7 paths that a learned potential proposed, 690 pulls and 25 bands met 462 sites and 85 converged saddles, in 31,560 force calls, of which the last 10,417 gained little or nothing.", "barrier_eV": {"r²SCAN": 3.25, "r²SCAN+rVV10": 3.29, "PBEsol": 2.99, "HSE06": 3.23, "DD-PBE0": 3.13}, "r²SCAN": {"lowest_site": {"film's_bonds_changed": "none", "neighbours_Å": "O 1.99, O 2.03, O 2.05, O 2.07, O 2.11, O 2.19", "guest's_Bader_charge_e": 1.56, "cell's_moment_μB": 0, "highest_filled_level": {"over_the_film's_valence_edge_eV": 1.07, "share_on_the_guest": 0.62}, "film's_strain_energy_eV": 3.95, "atoms_within_3.6_Å_of_the_guest_xyz": "O -0.52 -0.71 -1.79; O 0.95 -1.78 0.22; O 1.59 0.30 -1.26; O 0.42 0.79 1.87; O -0.34 2.05 -0.37; O -1.63 -0.75 1.24; O 2.87 0.09 0.78; Ti -0.22 2.72 1.35; Ti 2.75 -1.22 -0.58; Ti 1.00 -0.56 -2.92; Ti -1.63 0.28 2.79; O -1.44 -2.87 -0.66; O -1.93 2.00 1.91; Ti -0.55 2.45 -2.25; Ti 2.22 0.46 2.51; O -2.05 1.36 -2.41; Ti 0.25 -3.45 0.26"}, "highest_top": {"distance_from_the_lowest_site_Å": 2.9, "film's_bonds_changed_since_then": {"broken": {"Ti–O": 7}, "made": {"Ti–O": 2}}, "neighbours_Å": "O 1.97, O 2.01, O 2.06, O 2.06, O 2.06", "guest's_Bader_charge_e": 1.39, "cell's_moment_μB": 0, "highest_filled_level": {"over_the_film's_valence_edge_eV": 1.2, "share_on_the_guest": 0.49}, "lowest_empty_level": {"over_the_film's_valence_edge_eV": 2.45, "share_on_the_guest": 0.36}, "film's_strain_energy_eV": 6.47, "atoms_within_3.6_Å_of_the_guest_xyz": "O -1.00 1.26 -1.13; O -1.00 -1.69 -0.44; O 1.58 -1.20 0.56; O -1.56 -0.06 1.34; O 1.46 0.53 -1.36; Ti -2.15 1.42 0.12; O 1.40 1.78 1.49; Ti 0.52 -2.68 -0.21; Ti 2.01 2.09 -0.17; Ti 2.89 -0.87 -0.78; Ti -2.83 -1.45 0.70; O -1.35 2.63 1.49; O -3.29 -0.03 -0.50; O 1.92 -2.46 -1.55; O 0.85 3.15 -1.22"}, "hops": [{"top_eV": 2.11, "neighbours_at_the_top_Å": "O 1.89, O 1.97, O 1.99, O 2.06", "next_site_eV": 0.79, "neighbours_there_Å": "O 1.99, O 2.02, O 2.08, O 2.09, O 2.16, O 2.16", "guest_moves_Å": 2.0, "film's_largest_move_Å": 1.2, "lesser_sites_passed": 1}, {"top_eV": 3.25, "neighbours_at_the_top_Å": "O 1.97, O 2.01, O 2.06, O 2.06, O 2.06", "next_site_eV": 0.7, "neighbours_there_Å": "O 1.99, O 2.04, O 2.05, O 2.07, O 2.09, O 2.18, Ti 2.52", "guest_moves_Å": 2.9, "film's_largest_move_Å": 0.7, "lesser_sites_passed": 4}, {"top_eV": 3.07, "neighbours_at_the_top_Å": "O 1.77, O 2.03, O 2.07, O 2.09, O 2.54", "next_site_eV": 1.04, "neighbours_there_Å": "O 2.00, O 2.01, O 2.02, O 2.04, O 2.06, O 2.07", "guest_moves_Å": 6.1, "film's_largest_move_Å": 2.5, "lesser_sites_passed": 9}, {"top_eV": 2.63, "top_is": "the highest point of a pull or a band, as no saddle converged", "neighbours_at_the_top_Å": "O 2.02, O 2.02, O 2.07, O 2.12, O 2.25, O 2.30", "next_site_eV": 1.2, "neighbours_there_Å": "O 1.95, O 2.02, O 2.04, O 2.06, O 2.06, O 2.08, Ti 2.46", "guest_moves_Å": 2.1, "film's_largest_move_Å": 0.6, "lesser_sites_passed": 1}, {"top_eV": 2.73, "top_is": "the highest point of a pull or a band, as no saddle converged", "neighbours_at_the_top_Å": "O 2.02, O 2.02, O 2.07, O 2.08, O 2.11, O 2.27, Ti 2.45", "next_site_eV": 0.85, "neighbours_there_Å": "O 1.98, O 2.00, O 2.00, O 2.06, O 2.12, O 2.12", "guest_moves_Å": 2.2, "film's_largest_move_Å": 1.5, "lesser_sites_passed": 4}, {"top_eV": 2.81, "neighbours_at_the_top_Å": "O 1.94, O 1.98, O 1.98, O 2.00, O 2.01, Ti 2.48", "next_site_eV": 1.61, "neighbours_there_Å": "O 1.99, O 1.99, O 2.00, O 2.00, O 2.04, O 2.06, Ti 2.42", "guest_moves_Å": 2.7, "film's_largest_move_Å": 1.4, "lesser_sites_passed": 4}], "film's_bonds_changed_at_the_end": {"broken": {"Ti–O": 21}, "made": {"Ti–O": 13}}, "lasting_change_in_the_film_eV": -0.35}}, "cell 3": {"search": "12 paths that a learned potential proposed, 323 pulls and 23 bands met 272 sites and 59 converged saddles, in 17,426 force calls, of which the last 5,445 gained little or nothing.", "barrier_eV": {"r²SCAN": 2.79, "r²SCAN+rVV10": 2.77, "PBEsol": 2.76, "HSE06": 3.21, "DD-PBE0": 3.04}, "r²SCAN": {"lowest_site": {"film's_bonds_changed": {"broken": {"Ti–O": 2}, "made": {"Ti–O": 1}}, "neighbours_Å": "O 1.99, O 2.02, O 2.03, O 2.06, O 2.06, O 2.07", "guest's_Bader_charge_e": 1.53, "cell's_moment_μB": 0, "highest_filled_level": {"over_the_film's_valence_edge_eV": 0.95, "share_on_the_guest": 0.53}, "film's_strain_energy_eV": 3.7, "atoms_within_3.6_Å_of_the_guest_xyz": "O -1.34 -1.46 0.14; O -1.68 1.05 -0.39; O -0.41 -0.50 -1.93; O 1.27 1.43 -0.75; O 1.66 -1.12 0.52; O 0.36 0.35 2.01; Ti -2.22 -0.67 -1.41; Ti 0.74 0.77 -2.76; Ti 0.85 -1.49 2.42; Ti 2.94 0.44 -0.25; O 2.24 -0.40 -2.15; Ti -2.57 -1.35 1.53; O -0.75 -2.46 2.21; O -0.29 2.33 -2.50; O 2.89 1.23 1.52; Ti 0.76 3.29 -1.09; O -3.02 0.57 1.85"}, "highest_top": {"distance_from_the_lowest_site_Å": 7.0, "film's_bonds_changed_since_then": {"broken": {"Ti–O": 6}, "made": {"Ti–O": 9}}, "neighbours_Å": "O 1.84, O 2.00, O 2.01, O 2.07, Ti 2.53, O 2.64", "guest's_Bader_charge_e": 1.37, "cell's_moment_μB": 0.0, "guest's_Hirshfeld_moment_μB": 0.05, "highest_filled_level": {"over_the_film's_valence_edge_eV": 0.71, "share_on_the_guest": 0.56}, "lowest_empty_level": {"over_the_film's_valence_edge_eV": 1.9, "share_on_the_guest": 0.52}, "film's_strain_energy_eV": 5.57, "atoms_within_3.6_Å_of_the_guest_xyz": "O 0.66 -1.04 -1.36; O 0.18 1.57 1.23; O -1.04 -0.73 1.55; O -0.13 1.35 -1.57; Ti -1.08 -0.29 -2.27; O 1.21 -2.13 0.98; Ti -0.02 -0.12 3.04; O 1.78 0.02 2.59; O 2.87 1.37 -0.16; Ti 2.03 -2.39 -0.64; O -2.67 0.21 -1.76; Ti 1.93 2.44 0.83; O -1.65 2.86 0.10; Ti -1.28 2.69 1.97"}, "hops": [{"top_eV": 1.63, "neighbours_at_the_top_Å": "O 1.93, O 1.99, O 2.00, O 2.04, O 2.04, O 2.55", "next_site_eV": 0.06, "neighbours_there_Å": "O 1.94, O 2.00, O 2.01, O 2.04, O 2.06, O 2.08", "guest_moves_Å": 0.1, "film's_largest_move_Å": 0.8, "lesser_sites_passed": 3}, {"top_eV": 2.55, "top_is": "the highest point of a pull or a band, as no saddle converged", "neighbours_at_the_top_Å": "O 1.92, O 1.97, O 2.05, O 2.15, O 2.28, O 2.51, O 2.55", "next_site_eV": 0.67, "neighbours_there_Å": "O 1.99, O 2.01, O 2.03, O 2.05, O 2.06, O 2.09", "guest_moves_Å": 4.4, "film's_largest_move_Å": 1.4, "lesser_sites_passed": 6}, {"top_eV": 2.43, "neighbours_at_the_top_Å": "O 1.99, O 2.01, O 2.02, O 2.04, O 2.08, O 2.65", "next_site_eV": 0.57, "neighbours_there_Å": "O 1.99, O 2.01, O 2.02, O 2.04, O 2.09, O 2.10, Ti 2.56", "guest_moves_Å": 2.1, "film's_largest_move_Å": 2.1, "lesser_sites_passed": 4}, {"top_eV": 2.79, "neighbours_at_the_top_Å": "O 1.84, O 2.00, O 2.01, O 2.07, Ti 2.53, O 2.64", "next_site_eV": 0.69, "neighbours_there_Å": "O 2.01, O 2.02, O 2.02, O 2.05, O 2.08, O 2.15, Ti 2.46", "guest_moves_Å": 2.9, "film's_largest_move_Å": 0.9, "lesser_sites_passed": 5}, {"top_eV": 2.54, "neighbours_at_the_top_Å": "O 1.81, O 1.85, O 1.89, O 2.66", "next_site_eV": 0.8, "neighbours_there_Å": "O 1.95, O 1.97, O 1.98, O 2.00, O 2.05", "guest_moves_Å": 2.5, "film's_largest_move_Å": 0.9, "lesser_sites_passed": 6}, {"top_eV": 2.57, "neighbours_at_the_top_Å": "O 1.87, O 1.99, O 2.08, O 2.08, O 2.30, O 2.63, Ti 2.73", "next_site_eV": 0.99, "neighbours_there_Å": "O 1.99, O 2.00, O 2.03, O 2.10, O 2.10, O 2.15", "guest_moves_Å": 3.9, "film's_largest_move_Å": 0.9, "lesser_sites_passed": 9}], "film's_bonds_changed_at_the_end": {"broken": {"Ti–O": 3}, "made": {"Ti–O": 6}}, "lasting_change_in_the_film_eV": -0.07}}}, "run_times": ["further relaxations at one charge, in r²SCAN at the searches' cutoff, in our DFT code, 3 runs (109 atoms): 82 to 91 s each on one H100.", "a stretch of the search for hops, in r²SCAN at the searches' cutoff, in our DFT code, 7 runs (109 atoms): 428 to 2,444 s each on one H100.", "searches for saddles and their ends with a learned potential, and not DFT, 6 runs (109 atoms): 709 to 944 s each on one shared H100.", "saddles from proposed paths, in r²SCAN at the searches' cutoff, in our DFT code, 3 runs (109 atoms): 116 to 235 s each on one H100.", "bands that could complete a lower chain, in r²SCAN at the searches' cutoff, in our DFT code, 3 runs (109 atoms): 62 to 73 s each on one H100.", "single points in r²SCAN, with the search for lower states, in our DFT code, 12 runs (108 to 109 atoms): 70 to 1,642 s each on 8 vCPUs (AMD EPYC 9755).", "single points in r²SCAN, then r²SCAN+rVV10, then PBEsol, with the search for lower states, in our DFT code, 8 runs (109 atoms): 194 to 848 s each on 8 vCPUs (AMD EPYC 9755).", "single points in HSE06, then DD-PBE0, with the search for lower states, in our DFT code, 6 runs (109 atoms): 33 to 57 s each on one H100.", "relaxations of the film with the guest taken out, in r²SCAN at the searches' cutoff, in our DFT code, 3 runs (108 atoms): 219 to 765 s each on 4 vCPUs (AMD EPYC 9755).", "single points in HSE06, then DD-PBE0, with the search for lower states, in our DFT code, 2 runs (109 atoms): 1,001 to 1,014 s each on 16 vCPUs (AMD EPYC 9755, Intel Xeon 6975P-C)."]}